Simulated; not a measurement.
{"formula": "Nb3Mn8Ir", "space_group": "P3m1", "property": "Mössbauer parameters", "of": {"nucleus": "193Ir"}, "method": {"name": "r²SCAN", "program": "dft", "known_error": "These runs use the DFT code's usual PAW data, as the ground state did."}, "notes": ["The hyperfine field rests on the calculated magnetic order, leaves out its orbital and dipolar parts, which can be as large, and isn't given as a value. It has hardly been tested at this nucleus, and may be several times off.", "Spin–orbit coupling is left out, which can move the gradients at and beside Ir. In our tests it moved some heavy elements' by next to nothing, and Bi's in Bi₂Se₃ by over half.", "The gradients are those of the magnetic state, whose order, uneven filling of the orbitals or slight distortion can give a site a gradient or an asymmetry that the structure's symmetry forbids.", "Where the asymmetry is near 1, the signs and Vzz's axis say little.", "The remaining notes are on the crystal's structure and ground state.", "A non-collinear magnetic order, of which none was calculated, may be lower.", "r²SCAN can give a metal moments that are too large, or that the real one lacks, and can choose the wrong order.", "r²SCAN's large moments on Mn made several metals' volumes over 5% too large in our tests."], "caution": "The crystal's structure or ground state is in some doubt; see the notes after the results.", "values": {"sites": {"Ir": {"isomer_shift_mm_per_s": 0.23, "quadrupole_splitting_mm_per_s": -0.74, "Vzz_1e21_V_per_m2": -4.33, "asymmetry": 0.84, "Vzz_axis": "at 56° to its shortest bond (to Mn)", "contact_hyperfine_field_T": null}}}, "structure": {"cell": {"a": 4.988, "c": 7.952}, "sites": [["Nb", "1a", 0, 0, 0], ["Nb", "1a", 0, 0, 0.3598], ["Nb", "1b", "1/3", "2/3", 0.5118], ["Mn", "1c", "2/3", "1/3", 0.434], ["Mn", "1c", "2/3", "1/3", 0.9346], ["Mn", "3d", 0.4941, 0.5059, 0.183], ["Mn", "3d", 0.839, 0.161, 0.6871], ["Ir", "1b", "1/3", "2/3", 0.8697]], "relaxed_in": "r²SCAN", "starting_structure": "a calculated one from the Alexandria database"}, "ground_state": {"method": "r²SCAN", "program": "dft", "energy_above_hull_meV_per_atom": 68, "magnetic_order": "antiferromagnetic"}, "notes_on_the_results": {"notes": ["The parameters are for atoms at rest. Velocities are for the γ ray of 73 keV. The splitting has the sign of eQVzz, for the ground level's tabulated quadrupole moment Q of +751 mb (Stone, IAEA, INDC(NDS)-0833, 2021).", "At Ir the calculation gives a contact hyperfine field of size 0.4 T.", "By Löwdin's projections in the DFT code, Ir's d orbitals hold 8.02 electrons, and dxy + dx²−y² − (dxz + dyz)/2 − dz² is +0.01, with z along the axis of Vzz. These counts move charge from anions to cations, so they compare only between sites with like neighbours, and to about 0.03 electron. A positive imbalance makes Vzz more positive, but uneven p orbitals, which aren't counted, often outweigh it.", "The isomer shift is against Ir metal, from the density at the nucleus by a straight line that is fitted to the measured shifts of 7 sites. So few sites make the known error itself unsure, and five of them are complex ions, which we calculated in salts of our own choice.", "The remaining notes are on the crystal's structure and ground state.", "In its magnetic order, a distortion strains the crystal by up to 1.2% and shifts atoms by up to 0.08 Å, which is averaged out in the structure that is given."]}, "run_times": {"this_property": ["r²SCAN single point with electric field gradients (24 atoms, 540 k-points, spin-polarised): 12 min on 16 vCPUs (Intel Xeon).", "r²SCAN single point with electric field gradients on a coarser k-mesh as a check (24 atoms, 280 k-points, spin-polarised): 6.5 min on 16 vCPUs (Intel Xeon).", "r²SCAN single point (24 atoms, 400 k-points, spin-polarised): 8.8 min on 16 vCPUs (AMD EPYC).", "Together these used 7.3 vCPU-hours."]}}